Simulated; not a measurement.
{"material": "amorphous SiO₂/largely crystalline HfO₂ with an oxide layer of 50% Dy and 50% Ge", "family": "dipole layers between amorphous silica and largely crystalline hafnia", "design": {"dopant": "Ge", "codopant": "Dy", "share": 50}, "added_cations_1e14_per_cm2": {"Dy": 3.63, "Ge": 3.63}, "method": "Learned potentials made this structure. NEP89 quenched the two films, and PET-MAD relaxed them, and then, with every mass set to 25 u, melted the middle of the stack at 5000 K, held it at 3200 K for 4.5 ps, cooled it to 1400 K in 9 ps and then to 100 K, and relaxed it. r²SCAN in our DFT code at 500 eV (PAW, Γ point, dipole correction) then relaxed it for up to 12 steps, towards 0.12 eV/Å. Atoms tagged 0 stayed where the potentials put them, and those tagged 2 moved as one body. The undoped stacks' and crystalline oxides' values were calculated beforehand in our DFT code, with the same PAW files. A threshold shift is the vacuum step of a blank, which is the same stack with a layer of HfO₂, less this stack's. The learned potential is poor for open 4f shells, so it melted Y in place of Dy, and only the DFT relaxation tells the two apart. There Dy is trivalent, with its 4f electrons held in the core, so their levels are left out of the gap.", "check_against_measurements": "This method missed its check: for six elements, differences between mean shifts were 0.32 V off, where 0.25 was allowed and predicting no change gives 0.44. That supports a large change's direction, and not its size. The other quantities are unchecked. Measured with Dy alone, in other stacks: about −0.25 V from a 1 nm cap, of which an unknown share reached the interface (Van Elshocht et al., Journal of Vacuum Science and Technology B 27, 209, 2009). No measured shift was compared for Ge.", "limits": "There is no silicon channel, gate metal or fixed charge, and the layer was put at the interface by hand. The potentials have no explicit long-range electrostatics. PET-MAD's energies favour large dipoles more than r²SCAN's do, so it probably exaggerates differences between layers. The slab's free faces can set its gap. The melt's height is fixed by an assumed volume for each oxide, which the added thickness mostly repeats.", "note": "This is one small glass. Its step scatters from glass to glass by 0.6 to 1.2 V, depending on the layer, so only the mean of many is a prediction. A state's shares are as our DFT code divides it among the atoms, and another division would give other shares.", "caution": "Some of these results are doubtful; see the notes after them.", "zero_of_the_shifts": "The blank only adds HfO₂ to HfO₂, which should shift nothing, yet its vacuum step lies 0.26 ± 0.05 V from that of the stack with no layer, for an unknown cause. So the zero of these shifts is unsure by about that much, and those from the blank were mostly more negative than the measured ones. This layer's mean shift is negative from the blank and positive from the stack with no layer, so the calculation doesn't show which way it moves a threshold.", "threshold_shift_of_all_cells_V": {"mean": -0.188, "standard_error": 0.068, "cells": 127, "mean_from_the_stack_with_no_layer": 0.074}, "r2SCAN": {"vacuum_step_hafnia_less_silica_eV": 0.536, "slab_gap_eV": 2.87, "highest_filled_state_shares": {"O": 0.96, "Si": 0.0, "Hf": 0.04, "Ge": 0.0, "Dy": 0.0}, "lowest_empty_state_shares": {"O": 0.59, "Si": 0.07, "Hf": 0.11, "Ge": 0.18, "Dy": 0.05}, "threshold_shift_V": -1.682, "largest_force_left_eV_per_angstrom": 0.111, "dopants": {"Dy": {"effective_coordination_number": 5.48, "oxygen_bond_angstrom": 2.286, "share_of_its_oxygens_on_Si": 0.5, "share_of_its_oxygens_on_Hf": 0.7}, "Ge": {"effective_coordination_number": 4.17, "oxygen_bond_angstrom": 1.778, "share_of_its_oxygens_on_Si": 0.12, "share_of_its_oxygens_on_Hf": 0.75}}, "Si_O_Si_bridges": 41, "oxygens_on_one_Si": 14, "O_O_bonds": 0}, "structure_from_the_learned_potentials": {"cell_angstrom": [10.5, 10.5, 29.0], "elements": "O O O O O O O O O Si O O Si Si O Si Si Si O O O O O O O Si O O O O O Si O O O O O O O O O O Si Si Si O Si O O O Si O O O Si Si O O Si Si Si O Si O Si Si O O Si O Si Si O Hf O O Hf Hf Hf O O Hf Hf O O O O Hf O O O O Hf Hf Hf Hf Hf O O O O Hf Hf O O O Hf O Hf O O O Hf Hf O O Hf O O Hf O Hf O O O Hf Hf O O O O O O Hf O O O O O O O O O O O O O Ge O O O O O O Dy Dy O Dy Ge Dy O Ge O O O Ge", "tags": "0110111011010100010100100010011100100001110011011111110100010000010011112111221212211112112211111122211222221222112122222212122111112212221211111111111111111111111111", "positions_angstrom": [[2.528, 2.356, 7.706], [0.562, 9.0, 10.134], [6.537, 0.364, 10.281], [9.384, 2.866, 5.433], [3.14, 3.578, 11.399], [0.586, 4.305, 11.689], [6.042, 8.021, 10.444], [5.701, 1.542, 8.091], [4.299, 1.705, 10.196], [1.724, 7.852, 9.861], [9.777, 0.232, 5.703], [1.203, 6.481, 10.498], [1.121, 2.605, 8.48], [5.253, 0.643, 9.39], [4.651, 5.591, 5.163], [5.046, 5.304, 8.317], [5.757, 1.38, 6.478], [9.473, 9.38, 9.737], [10.267, 6.33, 7.518], [9.103, 0.715, 13.228], [6.161, 8.542, 7.821], [0.676, 4.146, 8.323], [4.46, 9.727, 9.124], [8.3, 8.687, 6.151], [2.06, 7.514, 8.304], [2.782, 2.344, 6.087], [5.786, 8.059, 14.582], [6.246, 7.569, 5.378], [6.214, 5.723, 7.286], [0.547, 6.435, 14.802], [9.253, 0.129, 10.724], [10.461, 5.667, 11.099], [2.756, 3.814, 5.399], [6.211, 10.37, 6.004], [5.921, 3.185, 11.679], [10.495, 1.789, 7.638], [9.468, 9.701, 8.157], [2.093, 6.323, 5.994], [4.251, 1.66, 5.865], [2.938, 8.421, 10.76], [1.262, 2.247, 10.042], [8.62, 8.063, 10.243], [6.706, 8.83, 6.324], [8.045, 3.649, 6.019], [3.355, 8.586, 12.328], [0.698, 0.285, 19.706], [3.29, 5.213, 5.982], [7.31, 5.973, 11.557], [7.351, 8.556, 12.528], [4.574, 6.785, 8.912], [1.234, 5.14, 15.489], [5.141, 4.243, 9.534], [4.778, 9.357, 12.482], [9.877, 6.501, 12.369], [1.117, 7.121, 7.033], [6.093, 9.141, 13.393], [1.428, 1.684, 5.438], [7.371, 4.934, 5.191], [9.78, 4.975, 8.285], [1.576, 3.05, 11.432], [6.162, 5.963, 5.68], [6.855, 2.518, 6.043], [9.676, 9.382, 6.586], [8.59, 4.231, 7.459], [10.389, 1.69, 6.007], [5.231, 8.258, 9.084], [3.717, 4.89, 7.512], [0.492, 8.458, 6.341], [7.371, 7.58, 11.198], [9.437, 5.293, 9.863], [4.58, 3.217, 10.681], [9.863, 7.07, 13.912], [3.604, 9.092, 23.837], [2.181, 1.551, 19.704], [9.028, 4.801, 18.051], [4.251, 0.988, 15.723], [1.855, 2.691, 23.407], [1.856, 7.94, 23.404], [1.94, 5.453, 19.122], [7.107, 6.651, 23.773], [4.819, 8.195, 18.827], [3.604, 5.276, 22.306], [5.355, 7.939, 23.405], [3.451, 0.021, 20.28], [5.836, 4.546, 18.553], [6.258, 0.07, 17.435], [7.13, 5.798, 20.225], [0.108, 0.026, 22.306], [3.768, 3.68, 16.723], [3.61, 5.256, 20.238], [0.103, 3.842, 23.83], [5.354, 9.406, 22.017], [9.628, 10.122, 15.504], [5.002, 10.235, 19.12], [5.251, 6.183, 19.558], [7.159, 7.215, 15.891], [4.193, 6.278, 14.565], [0.261, 3.796, 15.242], [0.106, 6.652, 23.773], [3.606, 1.402, 23.779], [1.856, 4.155, 22.015], [6.514, 1.086, 15.766], [9.881, 2.376, 14.045], [8.857, 9.41, 22.013], [1.857, 1.429, 21.825], [8.858, 6.681, 21.819], [8.855, 2.689, 23.4], [0.106, 9.093, 23.831], [8.874, 6.23, 19.393], [7.102, 3.84, 23.826], [5.352, 1.427, 21.819], [7.106, 1.4, 23.77], [7.921, 9.345, 18.256], [0.654, 9.289, 18.375], [5.355, 6.678, 21.821], [8.497, 6.57, 14.644], [5.353, 2.69, 23.4], [8.854, 4.158, 22.012], [8.861, 1.43, 21.817], [0.104, 5.275, 22.305], [1.858, 6.677, 21.821], [7.105, 0.024, 22.304], [2.95, 9.634, 17.718], [3.605, 3.843, 23.832], [1.484, 3.392, 19.195], [7.104, 5.275, 22.304], [3.605, 0.025, 22.31], [0.163, 5.608, 20.088], [5.668, 5.801, 16.09], [6.466, 0.177, 13.873], [4.111, 1.632, 18.594], [0.663, 9.12, 16.352], [1.858, 9.404, 22.013], [8.856, 7.942, 23.401], [6.882, 10.008, 19.853], [3.605, 6.65, 23.776], [0.105, 1.401, 23.776], [5.353, 4.156, 22.01], [3.714, 6.129, 17.981], [7.106, 9.091, 23.83], [8.622, 1.571, 15.577], [3.4, 7.822, 15.864], [5.616, 5.148, 13.591], [9.452, 10.469, 17.617], [6.316, 2.968, 16.148], [1.746, 7.546, 18.624], [0.991, 2.039, 12.567], [3.329, 7.845, 17.685], [2.681, 5.052, 14.807], [1.222, 5.119, 17.124], [1.798, 1.581, 17.27], [9.533, 8.239, 19.036], [7.415, 7.351, 17.901], [8.177, 3.404, 12.961], [10.431, 3.318, 17.54], [7.498, 1.233, 11.879], [0.621, 0.795, 14.75], [2.478, 9.962, 15.448], [6.832, 4.553, 12.541], [0.361, 10.297, 12.343], [7.872, 9.134, 16.003], [5.422, 4.249, 16.946], [3.488, 7.133, 12.964], [9.987, 8.701, 13.881], [2.289, 9.499, 13.148], [3.483, 1.989, 16.982]]}, "structure_after_r2SCAN": {"cell_angstrom": [10.5, 10.5, 29.0], "elements": "O O O O O O O O O Si O O Si Si O Si Si Si O O O O O O O Si O O O O O Si O O O O O O O O O O Si Si Si O Si O O O Si O O O Si Si O O Si Si Si O Si O Si Si O O Si O Si Si O Hf O O Hf Hf Hf O O Hf Hf O O O O Hf O O O O Hf Hf Hf Hf Hf O O O O Hf Hf O O O Hf O Hf O O O Hf Hf O O Hf O O Hf O Hf O O O Hf Hf O O O O O O Hf O O O O O O O O O O O O O Ge O O O O O O Dy Dy O Dy Ge Dy O Ge O O O Ge", "tags": "0110111011010100010100100010011100100001110011011111110100010000010011112111221212211112112211111122211222221222112122222212122111112212221211111111111111111111111111", "positions_angstrom": [[2.528, 2.356, 7.706], [0.632, 8.966, 10.123], [6.669, 0.348, 10.22], [9.384, 2.866, 5.433], [3.23, 3.603, 11.341], [0.646, 4.259, 11.66], [6.123, 7.957, 10.418], [5.701, 1.542, 8.091], [4.394, 1.682, 10.237], [1.789, 7.82, 9.875], [9.777, 0.232, 5.703], [1.283, 6.423, 10.466], [1.121, 2.605, 8.48], [5.339, 0.63, 9.413], [4.651, 5.591, 5.163], [5.046, 5.304, 8.317], [5.757, 1.38, 6.478], [9.543, 9.359, 9.735], [10.267, 6.33, 7.518], [9.287, 0.763, 13.133], [6.161, 8.542, 7.821], [0.676, 4.146, 8.323], [4.519, 9.723, 9.176], [8.3, 8.687, 6.151], [2.06, 7.514, 8.304], [2.782, 2.344, 6.087], [5.997, 8.082, 14.534], [6.246, 7.569, 5.378], [6.214, 5.723, 7.286], [0.76, 6.418, 14.708], [9.356, 0.108, 10.71], [10.534, 5.631, 11.08], [2.756, 3.814, 5.399], [6.211, 10.37, 6.004], [6.04, 3.176, 11.627], [10.495, 1.789, 7.638], [9.468, 9.701, 8.157], [2.093, 6.323, 5.994], [4.251, 1.66, 5.865], [3.018, 8.378, 10.754], [1.308, 2.236, 10.026], [8.699, 8.023, 10.171], [6.706, 8.83, 6.324], [8.045, 3.649, 6.019], [3.519, 8.566, 12.307], [1.042, 0.251, 19.572], [3.29, 5.213, 5.982], [7.431, 5.938, 11.499], [7.497, 8.527, 12.453], [4.578, 6.784, 8.912], [1.461, 5.129, 15.404], [5.199, 4.227, 9.5], [4.936, 9.368, 12.433], [9.975, 6.484, 12.335], [1.117, 7.121, 7.033], [6.264, 9.142, 13.329], [1.428, 1.684, 5.438], [7.371, 4.934, 5.191], [9.78, 4.975, 8.285], [1.687, 3.043, 11.405], [6.162, 5.963, 5.68], [6.855, 2.518, 6.043], [9.676, 9.382, 6.586], [8.59, 4.231, 7.459], [10.389, 1.69, 6.007], [5.264, 8.246, 9.105], [3.717, 4.89, 7.512], [0.492, 8.458, 6.341], [7.475, 7.536, 11.148], [9.476, 5.27, 9.865], [4.68, 3.208, 10.673], [10.047, 7.066, 13.87], [3.999, 8.992, 23.704], [2.531, 1.494, 19.651], [9.363, 4.782, 17.952], [4.638, 0.938, 15.669], [2.25, 2.591, 23.273], [2.25, 7.84, 23.271], [2.335, 5.409, 19.014], [7.502, 6.551, 23.64], [5.153, 8.279, 18.74], [3.999, 5.176, 22.173], [5.75, 7.839, 23.272], [3.784, -0.05, 20.162], [6.191, 4.52, 18.423], [6.618, 0.13, 17.473], [7.508, 5.714, 20.099], [0.503, -0.074, 22.172], [4.107, 3.665, 16.593], [4.019, 5.195, 20.098], [0.498, 3.742, 23.697], [5.749, 9.306, 21.884], [9.887, 10.089, 15.472], [5.442, 10.289, 19.159], [5.648, 6.174, 19.428], [7.362, 7.25, 15.855], [4.393, 6.285, 14.54], [0.485, 3.794, 15.172], [0.501, 6.552, 23.64], [4.001, 1.302, 23.646], [2.251, 4.055, 21.882], [6.785, 1.025, 15.726], [10.066, 2.364, 14.015], [9.252, 9.31, 21.88], [2.252, 1.329, 21.692], [9.253, 6.581, 21.685], [9.25, 2.589, 23.266], [0.501, 8.993, 23.697], [9.264, 6.172, 19.326], [7.497, 3.74, 23.693], [5.747, 1.327, 21.686], [7.501, 1.3, 23.636], [8.261, 9.31, 18.209], [1.0, 9.229, 18.264], [5.75, 6.578, 21.688], [8.702, 6.581, 14.639], [5.748, 2.59, 23.267], [9.249, 4.059, 21.878], [9.256, 1.33, 21.684], [0.5, 5.175, 22.171], [2.253, 6.577, 21.688], [7.5, -0.076, 22.171], [3.135, 9.628, 17.629], [4.0, 3.743, 23.699], [1.883, 3.313, 19.001], [7.499, 5.175, 22.171], [4.0, -0.075, 22.177], [0.549, 5.493, 19.973], [5.958, 5.776, 15.969], [6.7, 0.161, 13.789], [4.401, 1.612, 18.502], [0.93, 9.071, 16.24], [2.253, 9.304, 21.88], [9.251, 7.842, 23.268], [7.328, 9.984, 19.846], [4.0, 6.55, 23.643], [0.5, 1.301, 23.643], [5.748, 4.057, 21.877], [4.096, 6.163, 17.882], [7.501, 8.991, 23.696], [8.925, 1.55, 15.542], [3.671, 7.839, 15.807], [5.75, 5.12, 13.516], [9.778, 10.43, 17.552], [6.658, 2.933, 16.032], [2.079, 7.49, 18.55], [1.207, 2.019, 12.549], [3.656, 7.879, 17.627], [2.895, 5.037, 14.703], [1.529, 5.104, 17.03], [2.136, 1.526, 16.898], [9.868, 8.158, 18.905], [7.648, 7.342, 17.849], [8.311, 3.381, 12.893], [10.746, 3.29, 17.47], [7.642, 1.229, 11.854], [0.816, 0.723, 14.609], [2.71, 10.053, 15.4], [6.973, 4.523, 12.497], [0.542, 10.307, 12.319], [8.08, 9.184, 15.958], [5.764, 4.216, 16.822], [3.722, 7.11, 12.907], [10.158, 8.691, 13.805], [2.459, 9.469, 13.125], [3.815, 1.978, 16.876]]}, "notes_on_the_results": {"known_limit": "Where our DFT code holds a lanthanide's 4f shell in the core, it uses pslibrary's PAW files with an added f projector. That projector was set by agreement with VASP, so a repeat in VASP isn't wholly independent. "}, "run_times": ["melt and quench of 2 cells with the learned potential PET-MAD, 64 runs (166 atoms): 1,964 to 5,375 s each on 4 vCPUs (AMD EPYC, Intel Xeon).", "r²SCAN relaxation in our DFT code, 128 runs (166 atoms): 105 to 1,311 s each on 16 vCPUs (AMD EPYC, Intel Xeon).", "HSE06 single point in our DFT code, 4 runs (166 atoms): 472 to 553 s each on 16 vCPUs (AMD EPYC)."]}